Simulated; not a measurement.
{"formula": "Ba2FeInO6", "space_group": "P4/mmm", "property": "Bader charges", "method": {"name": "r²SCAN+U (U = 2.5 eV on Fe), with Bader's analysis of the density", "program": "our DFT code", "known_error": "In our tests on over 100 crystals, our DFT code's and VASP's mean charges of an element differed by 0.01 e in the median, and by about 0.3 e at most, in perchlorates, where our DFT code's match a calculation with all the electrons."}, "notes": ["Sites are numbered by element in the order of the structure's list, and are given only where an element's atoms differ by 0.05 e or more.", "A Bader charge is not an oxidation state: in a salt it's usually smaller, and in an alloy it also counts how the atoms share the space.", "Our own script averages the atoms' charges, and gives any maximum of the density on a bond between two like atoms of a non-metal or metalloid to those atoms.", "Electrons between the atoms, as in an electride, count as an atom's unless the density has a maximum there.", "The remaining notes are on the crystal's structure and ground state.", "r²SCAN+U can choose the wrong magnetic order, or give one to a crystal that really has none."], "caution": "The crystal's structure or ground state is in some doubt; see the notes after the results.", "values": {"mean_charges_e": {"Ba": 1.6, "Fe": 1.93, "In": 2.0, "O": -1.19}, "charges_of_unlike_sites_e": {"O1": -1.26, "O2": -1.13, "O3": -1.16}, "mean_basin_volumes_Å3": {"Ba": 21.5, "Fe": 7.1, "In": 10.7, "O": 12.8}}, "structure": {"cell": {"a": 4.101, "c": 8.17}, "sites": [["Ba", "2g", 0, 0, 0.2425], ["Fe", "1c", 0.5, 0.5, 0], ["In", "1d", 0.5, 0.5, 0.5], ["O", "2e", 0, 0.5, 0.5], ["O", "2f", 0, 0.5, 0], ["O", "2h", 0.5, 0.5, 0.2224]], "relaxed_in": "r²SCAN+U (U = 2.5 eV on Fe)", "starting_structure": "a calculated one from the Alexandria database"}, "ground_state": {"method": "r²SCAN+U", "program": "our DFT code", "energy_above_hull_meV_per_atom": 72, "magnetic_order": "ferromagnetic", "kind_of_order_is_decided_in_this_method": false}, "notes_on_the_results": {"notes": ["The remaining notes are on the crystal's structure and ground state.", "The magnetic order is undecided, since the lowest states are too close to rank with confidence.", "The crystal comes out as a metal with its U, which suits insulators: a U favours moments, and an order of charges or orbitals that would open a gap can be missed."]}, "run_times": {"this_property": ["Our DFT code, r²SCAN+U single point with Bader charges (10 atoms, 648 k-points, spin-polarised): 55 s on 4 vCPUs (AMD EPYC)."]}}